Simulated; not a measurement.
{"formula": "IrO2", "space_group": "Pa-3", "property": "magnetic ordering temperature, exchange couplings and magnons", "method": {"name": "r²SCAN linear response, with a classical Monte Carlo", "program": "The DFT code and UppASD 6.0.2"}, "notes": ["These values belong to the calculated collinear order, which may well not be the real one, and another order would have others.", "The spins are turned slightly, with all the electrons free to relax, and the energy is mapped on E = −Σ J e·e over pairs of unit vectors, so a positive J favours parallel spins.", "The Curie–Weiss temperature is much rougher than an ordering temperature, and can have the wrong sign where couplings compete.", "A coupling's neighbours are the number of such pairs that an atom of its first site has, on average.", "The values leave out spin–orbit coupling.", "The remaining notes are on the crystal's structure and ground state.", "A real form can lie above another if it is made at high pressure or temperature. DFT can also misrank two forms, as r²SCAN puts rutile above anatase, and hcp Co above bcc.", "Without a U, r²SCAN can turn an insulating oxide or halide with moments into a metal.", "r²SCAN can give a metal moments that are too large, or that the real one lacks, and can choose the wrong order."], "caution": "Some of these results are doubtful; see the notes after them.", "values": {"curie_temperature_K": 112, "mean_field_temperature_K": 183, "curie_weiss_temperature_K": 183, "model_keeps_the_order": true, "magnon_bandwidth_meV": 266, "spin_wave_stiffness_meV_Å2": 80, "exchange_stiffness_pJ_per_m": 0.7, "mean_spins_with_what_they_induce_μB": {"Ir": 0.63}, "chief_couplings": [{"pair": "Ir–Ir", "distance_Å": 3.45, "neighbours": 12, "J_meV": 5.68}, {"pair": "Ir–Ir", "distance_Å": 4.88, "neighbours": 6, "J_meV": -0.95}, {"pair": "Ir–Ir", "distance_Å": 5.98, "neighbours": 12, "J_meV": -0.87}, {"pair": "Ir–Ir", "distance_Å": 5.98, "neighbours": 12, "J_meV": -0.31}, {"pair": "Ir–Ir", "distance_Å": 6.91, "neighbours": 6, "J_meV": -1.28}, {"pair": "Ir–Ir", "distance_Å": 6.91, "neighbours": 6, "J_meV": -0.7}, {"pair": "Ir–Ir", "distance_Å": 7.72, "neighbours": 12, "J_meV": 0.2}, {"pair": "Ir–Ir", "distance_Å": 7.72, "neighbours": 12, "J_meV": 0.14}, {"pair": "Ir–Ir", "distance_Å": 9.14, "neighbours": 24, "J_meV": 0.48}, {"pair": "Ir–Ir", "distance_Å": 9.14, "neighbours": 24, "J_meV": 0.06}, {"pair": "Ir–Ir", "distance_Å": 11.96, "neighbours": 6, "J_meV": 0.29}, {"pair": "Ir–Ir", "distance_Å": 11.96, "neighbours": 12, "J_meV": -0.11}, {"pair": "Ir–Ir", "distance_Å": 11.96, "neighbours": 6, "J_meV": -0.01}]}, "structure": {"cell": {"a": 4.884}, "sites": [["Ir", "4a", 0, 0, 0], ["O", "8c", 0.3494, 0.3494, 0.3494]], "relaxed_in": "r²SCAN", "starting_structure": "a calculated one from the Materials Project"}, "ground_state": {"method": "r²SCAN", "program": "dft", "energy_above_hull_meV_per_atom": 82, "magnetic_order": "ferromagnetic"}, "notes_on_the_results": {"notes": ["An oxide or a halide without a gap is often a false metal, whose couplings can be far from the real crystal's.", "In this calculation it is a metal. The moment on O (0.13 μB) counts as induced, and not as a spin. Induced moments are by Hirshfeld's partitioning.", "All of one atom's couplings add up to: Ir +47.3 meV. The model fades them out between 12 and 24 Å, and each sum is of the faded ones, though the chief couplings are given whole.", "In the model this order is stable against every small turn, so no spiral, canting or other order lies lower.", "Moments this small change their size as they turn, which the model leaves out, so the temperatures may be wrong by a factor of two or more. Couplings that oppose this order cancel 51% of those that favour it. The Monte Carlo's figure is sensitive to errors in that share.", "The magnons are from linear spin-wave theory without anisotropy. The higher magnons would be broadened by the electrons' spin flips. The model holds these small moments at a fixed size, so its magnons may be far off.", "The response is on a k-mesh of 686 points, with a smearing of 0.1 eV.", "A metal's distant couplings converge slowly. In our test on 142 metals of up to 16 atoms, by the force theorem, a k-mesh 1.5 times as fine, with the couplings faded out by 36 Å, changed the mean-field temperature by a median 1%. It changed those stiffnesses and magnon speeds that we would give as values by a median 3%, and one in ten by over 14%, and it reversed the order's stability against small turns in 9 of the metals.", "The remaining notes are on the crystal's structure and ground state.", "The crystal lies 82 meV per atom above another structure of this formula, a measured one (COD 2101854) in space group P4_2/mnm.", "Spin–orbit coupling takes the ground state's density of states at the Fermi level from 0.48 to 0.61 per eV per atom."]}, "run_times": {"this_property": ["r²SCAN single point (12 atoms, 128 k-points, spin-polarised, light settings): 11 s on 4 vCPUs (Intel Xeon).", "r²SCAN single point with exchange couplings (12 atoms, 686 k-points, spin-polarised): 8.8 min on 4 vCPUs (Intel Xeon).", "UppASD, classical Heisenberg Monte Carlo temperature scan with the model's ground state and spin waves (4 spins and 3,968 couplings per cell, supercells of some thousands of spins): 6.1 min on 4 vCPUs (AMD EPYC).", "Together these used 61 vCPU-minutes."]}}